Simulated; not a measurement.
{"formula": "Fe2Sb", "space_group": "P4/nmm", "property": "magnetic ground state among collinear orders", "method": {"name": "r²SCAN", "program": "dft", "known_error": "On metals of V to Ni other than oxides and halides in our tests, it told rightly whether a magnet has a net moment or is an antiferromagnet in 82 of 96, made strong magnets' net moments 14% too large on average, and gave moments to 13 of 22 that have no magnetic order. Its competing phases and elements may have used any of our builds. Put on one zero, their energies agreed within 0.13 meV per atom in nine of ten, but about one magnetic run in fifty ended in another state."}, "notes": ["The moments are spins alone, and a site's is that within a sphere whose radius is about 0.4 of its atom's shortest bond.", "A label such as Fe1 counts that element's sites, in the structure's order.", "The values with spin–orbit coupling rest on a further run, with no atom moved and the spins started along c. All the others leave it out.", "r²SCAN puts the magnetic metals Cr, Fe and Co too low in energy beside many of their compounds, so one that has been made can seem unstable, most of all where that element is among its competing phases.", "Plain r²SCAN's moments in the antiferromagnetic metals that we tested were about right where the measured ones are large, but 1 to 2 μB too high where those are about 2 μB or less. Plain r²SCAN also gives moments, small or large, to many metals that have no magnetic order."], "caution": "Some of these results are doubtful; see the notes after them.", "structure": {"origin_choice": 2, "cell": {"a": 4.025, "c": 6.038}, "sites": [["Fe", "2a", 0.75, 0.25, 0], ["Fe", "2c", 0.25, 0.25, 0.2398], ["Sb", "2c", 0.25, 0.25, 0.7025]], "relaxed_in": "r²SCAN", "starting_structure": "a guess, made by putting other elements into a known structure and scaling its cell"}, "values": {"magnetic_order": "antiferromagnetic", "kind_of_order_is_decided_in_this_method": true, "net_moment_μB_per_formula_unit": 0.0, "site_moments_μB": {"Fe1": [2.66, -2.66], "Fe2": [2.87, -2.87]}, "with_spin_orbit": {"sizes_of_spin_moments_μB": {"Fe": {"from": 2.66, "to": 2.87}}}, "without_it_on_the_same_k_points": {"sizes_of_spin_moments_μB": {"Fe": {"from": 2.66, "to": 2.87}}}, "list_of_orders": [{"order": "the ground state's order (spins opposed in none of the Fe1–Fe2 pairs at 2.48 Å, all of the Fe2–Fe2 pairs at 4.24 Å and all of the Fe1–Fe2 pairs at 5.01 Å)", "energy_meV_per_magnetic_atom": -13.6}, {"order": "parallel spins", "energy_meV_per_magnetic_atom": 0}, {"order": "spins opposed in 1/4 of the Fe1–Fe2 pairs at 2.48 Å, half of the Fe2–Fe2 pairs at 4.24 Å and 3/4 of the Fe1–Fe2 pairs at 5.01 Å", "energy_meV_per_magnetic_atom": 110}, {"order": "spins opposed in all of the Fe1–Fe2 pairs at 2.48 Å, all of the Fe2–Fe2 pairs at 4.24 Å and none of the Fe1–Fe2 pairs at 5.01 Å", "energy_meV_per_magnetic_atom": 439}]}, "ground_state": {"method": "r²SCAN", "program": "dft", "energy_above_hull_meV_per_atom": 42}, "notes_on_the_results": {"notes": ["By their coarse meshes of k-points, the list's energies can be several meV off.", "Spins are parallel out to 4.06 Å, and opposed in all of the Fe2–Fe2 pairs at 4.24 Å and in none of the Fe1–Fe2 pairs at 4.73 Å. The spins form (001) layers 1.4 to 3.1 Å apart, three up and three down.", "This is the lowest state found from 15 collinear starts. The list's distances and energies, per Fe, are from rougher runs with fewer k-points, on the structure relaxed from parallel spins. With the full k-points, and relaxed only where that promised a gain, this state lies 17.0 meV per Fe below parallel spins. Relaxing this order promised next to no gain, so its structure is the one to which the parallel start relaxed. The list leaves out further states, from +112 up."]}}